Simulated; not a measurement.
{"formula": "Ti2Fe3Sn2", "space_group": "R3m", "property": "plasma frequency and Fermi velocity", "method": {"name": "r²SCAN", "program": "The DFT code and BoltzTraP2 26.3.1", "known_error": "In our tests on 28 metals, its plasma frequencies missed the measured ones by 13% in the median and were mostly too high, most of all in the magnets Fe and FeSn, at 1.7 and 2.6 times the measured."}, "notes": ["BoltzTraP2 interpolated the bands from 264 irreducible k-points. The sums over the Fermi surface are at 300 K, without spin–orbit coupling. The plasma frequency is Drude's, unscreened. All electrons are taken to have one mean free path λ, which isn't calculated. Correlations that make electrons heavier are left out.", "These are the figures of the magnetic order that is given, and can change much with that order.", "The remaining notes are on the crystal's structure and ground state.", "r²SCAN puts the magnetic metals Cr, Fe and Co too low in energy beside many of their compounds, so one that has been made can seem unstable, most of all where that element is among its competing phases.", "r²SCAN can give a metal moments that are too large, or that the real one lacks, and can choose the wrong order."], "structure": {"cell": {"a": 4.34, "c": 21.06}, "sites": [["Ti", "3a", 0, 0, 0], ["Ti", "3a", 0, 0, 0.4959], ["Fe", "3a", 0, 0, 0.1301], ["Fe", "3a", 0, 0, 0.6226], ["Fe", "3a", 0, 0, 0.872], ["Sn", "3a", 0, 0, 0.2549], ["Sn", "3a", 0, 0, 0.7453]], "relaxed_in": "r²SCAN", "starting_structure": "a calculated one from the Open Quantum Materials Database"}, "values": {"plasma_frequency_eV": 2.08, "rms_fermi_velocity_1e5_m_per_s": 1.92, "resistivity_times_mean_free_path_1e-16_ohm_m2": 23.4, "lowest_plasma_frequency_eV": 1.18, "highest_plasma_frequency_eV": 2.41, "resistivity_times_mean_free_path_along_best_axis_1e-16_ohm_m2": 17.4, "resistivity_times_mean_free_path_along_worst_axis_1e-16_ohm_m2": 77.4}, "ground_state": {"method": "r²SCAN", "program": "dft", "energy_above_hull_meV_per_atom": 85, "magnetic_order": "antiferromagnetic"}, "notes_on_the_results": {"notes": ["The plasma frequency is 2.41 eV in the ab plane and 1.18 along c, with a root mean square of 2.08. On their own k-mesh, these sums have 0.73 states per eV and atom at the Fermi level.", "The resistivity times λ is 17.4 × 10⁻¹⁶ Ω m² in the ab plane and 77.4 along c, with a harmonic mean of 23.4."]}, "run_times": {"this_property": ["r²SCAN single point with band energies, 5 runs (14 atoms, 432 k-points, spin-polarised): from 25 s (bands at 49 k-points) to 69 s (bands at 320 k-points) on 16 vCPUs (AMD EPYC), summing to 3.9 min.", "BoltzTraP2, band interpolation and Boltzmann transport, 3 runs (14 atoms, 18 bands): from 4 s (49 irreducible k-points) to 6 s (264 irreducible k-points) on 4 vCPUs (AMD EPYC), summing to 14 s.", "Together these used 64 vCPU-minutes."]}}